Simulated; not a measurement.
{"formula": "BaMgF4", "space_group": "Cmc2_1", "property": "surface energy and band edges", "of": {"face": "(1 1 0)", "termination": "F, with Ba at 0.27 Å beneath it as cut"}, "method": {"name": "r²SCAN on a slab, with HSE06 for the band edges that are marked so", "program": "dft", "known_error": "In our tests on ten faces, ionisation energies were on average 0.4 eV off in HSE06 and 0.8 in r²SCAN, and up to 1.1 and 1.7 too low (MgO), and seven faces' affinities 0.3 and 0.4 eV off on average, and up to 0.9 and 1.2; the surface energy is untested."}, "notes": ["The band edges are the crystal's own, and leave out the face's states in the gap.", "The cut breaks 13.7 Ba–F (2.61 to 2.87 Å) and 4.6 Mg–F (2.07 Å) bonds per nm², besides 4.6 Ba–F (3.30 Å) contacts, for the two new faces together.", "The slab is bare and stoichiometric. A learned potential (PET-OMat) chose its cut and starting positions, from which r²SCAN relaxed it, with its middle held. A reconstruction may have been missed.", "The remaining notes are on the crystal's structure and ground state.", "The gap of a halide in r²SCAN is typically 25 to 35% too narrow, by our tests."], "caution": "Some of these results are doubtful; see the notes after them.", "values": {"surface_energy_J_per_m2": 0.66, "ionisation_energy_eV": 7.47, "electron_affinity_eV": -0.53, "ionisation_energy_hse06_eV": 8.52, "electron_affinity_hse06_eV": -0.79, "filled_surface_states_above_valence_top_eV": 0.53, "tensile_surface_stress_averaged_over_directions_N_per_m": 0.4, "outer_atoms_move_out_from_slab_middle_A": {"F": -0.17}}, "structure": {"cell": {"a": 4.124, "b": 14.477, "c": 5.819}, "sites": [["Ba", "4a", 0, 0.148, 0], ["Mg", "4a", 0, 0.4141, 0.0366], ["F", "4a", 0, 0.079, 0.5453], ["F", "4a", 0, 0.3039, 0.2337], ["F", "4a", 0, 0.333, 0.772], ["F", "4a", 0, 0.4753, 0.3462]], "relaxed_in": "r²SCAN", "starting_structure": "a measured one from the Crystallography Open Database", "slab": {"atoms": 60, "thickness_A": 19.8, "surface_cell": {"a": 5.82, "b": 7.53, "gamma": 90.0}}}, "ground_state": {"method": "r²SCAN", "program": "dft", "energy_above_hull_meV_per_atom": 4, "magnetic_order": "none"}, "notes_on_the_results": {"notes": ["The slab's lowest empty level lies 0.9 eV below the crystal's conduction band. It isn't counted as a state of the face, since it is bound by under 0.7 eV, if at all, and so probably spreads into the vacuum.", "The gap is wider than any in our tests, so the band edges may be off by more than in those.", "Another cut of this face gives 0.7 J/m²."]}, "run_times": {"this_property": ["The learned potential PET-OMat, first guess at the structure, which DFT may not use (12 atoms): 11 s on 4 vCPUs (AMD EPYC).", "The learned potential PET-OMat, screening and relaxations of candidate slabs, 3 runs (at most 128 atoms): from 44 s (1 face) to 6.7 min (13 faces) on 16 vCPUs (AMD EPYC), summing to 8.6 min.", "r²SCAN relaxation in a fixed cell (24 atoms, 12 k-points, cell with vacuum, 7 steps): 25 s on 4 vCPUs (Intel Xeon 6975P-C).", "r²SCAN relaxation in a fixed cell, 7 runs (cell with vacuum): from 24 s (36 atoms, 12 k-points, 5 steps) to 1.7 min (108 atoms, 6 k-points, 6 steps) on 16 vCPUs, summing to 5.5 min.", "r²SCAN single point, 9 runs: from 8 s (12 atoms, 80 k-points) to 69 s (72 atoms, 3 k-points, cell with vacuum) on 4 vCPUs, summing to 5.0 min.", "r²SCAN single point, 6 runs (cell with vacuum): from 19 s (36 atoms, 12 k-points) to 79 s (108 atoms, 8 k-points) on 16 vCPUs (AMD EPYC), summing to 4.0 min.", "r²SCAN single point with band energies, 4 runs (cell with vacuum): from 61 s (36 atoms, 20 k-points, bands at 33 k-points) to 4.1 min (108 atoms, 8 k-points, bands at 18 k-points) on 16 vCPUs, summing to 7.6 min.", "r²SCAN single point with band energies, 2 runs (12 atoms, bands at 1 k-point): 11 s (36 k-points) and 12 s (48 k-points) on 4 vCPUs (AMD EPYC).", "HSE06 single point with band energies (12 atoms, 36 k-points, bands at 3 k-points): 11 s on 16 vCPUs (AMD EPYC).", "HSE06 single point, 4 runs (cell with vacuum): from 1.7 min (24 atoms, 9 k-points) to 27 min (72 atoms, 3 k-points) on 16 vCPUs (AMD EPYC), summing to 42 min.", "Together these used 19 vCPU-hours.", "These runs were for 4 cuts of its faces together."]}}